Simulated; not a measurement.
{"material": "amorphous GeSiO₄ on 4H-SiC", "family": "amorphous insulators on GaN and silicon carbide", "design": {"channel": "4H-SiC", "host": "Ge", "guest": "Si", "share": 0.5, "nitrogen": 0}, "what": "one periodic stack of amorphous GeSiO₄ and 4H-SiC(0001), with two interfaces", "formula": "C120Ge18H24O84Si138", "method": "Quenched from the melt with the learned potential PET-MAD, and partly relaxed in r²SCAN with the channel's inner planes held. The barriers use this stack's line-up, HSE06 edges for the channel, and dielectric-dependent PBE0 edges for the vibrating glass. The channel is two mirrored halves, whose backs are capped with hydrogen and face each other across a gap.", "check_against_measurements": {"summary": "Barriers for holes were compared with 18 photoemission values from three groups, mostly of simple oxides on GaN. A change of insulator within one group's values was 0.63 eV off, against 1.03 eV for predicting no change, but among the metal oxides alone it was hardly better than predicting no change. Barriers for electrons failed the same check (1.6 eV off, no better than no change), and oxynitrides, the interface's own dipole and the other properties are unchecked.", "properties": {"barrier for holes": {"bar": "missed, with an error in a change of 0.63 eV, where 0.5 was allowed and predicting no change gives 1.03", "least_change_taken_as_resolved": "0.65 eV"}}, "failed": {"barrier for electrons": "an error in a change of 1.63 eV, against a bar of 0.50 and 1.60 for predicting no change"}}, "known_limit": "Against 12 measured cases on GaN and SiC, ten of this method's conduction edges were within about 0.8 eV, as often high as low. MgO's was about 3 eV too low, and that of an oxide of Al and Ti 1.5 eV too high. So a change in the barrier for electrons between insulators was no better than predicting none.", "caveats": ["By our own rule, a cell is partly crystallised if its cations' strongest Bragg peak is over half a perfect crystal's. Glassy ones have 0.15 to 0.4 of it, and some lie between.", "The hybrid's gaps of these glasses can miss those of real films by about 2 eV either way. Silica's is 9.9 eV against a measured 8.9 (Afanas'ev and Stesmans, 2000), and MgO's barriers on GaN are 2.3 eV for holes and 0.1 for electrons, against a measured 1.2 and 2.8 (Supardan and colleagues, 2019)."], "against_photoemission": "This very pair wasn't compared. In the check's SiO₂ on 4H-SiC, the insulator's conduction edge over the channel's valence edge is 0.13 eV above one group's measured value, and the barrier for holes is 0.88 eV above one group's measured value. This design may miss by another amount.", "quench_ps": 13.8, "partly_crystallised": false, "strongest_bragg_peak_of_the_cations": 0.216, "barriers_ev": {"electrons": 0.413, "holes": 4.666}, "r2scan_gap_at_one_k_point_ev": 1.33, "largest_force_left_ev_angstrom": 0.082, "structure_from_learned_potential": {"lattice_angstrom": [[9.228, 5.328, 0.0], [-9.228, 5.328, 0.0], [0.0, 0.0, 46.706]], "sites_fractional": [["Si", 0.9978, 0.5069, 0.5867], ["Si", 0.1727, 0.8416, 0.5858], ["Si", 0.0031, 0.9993, 0.5883], ["Si", 0.1599, 0.3391, 0.5885], ["Si", 0.3344, 0.669, 0.5855], ["Si", 0.3381, 0.1808, 0.5887], ["Si", 0.5012, 0.5022, 0.5867], ["Si", 0.6693, 0.8337, 0.5848], ["Si", 0.5039, 0.9988, 0.5847], ["Si", 0.6651, 0.3285, 0.586], ["Si", 0.8307, 0.6639, 0.5846], ["Si", 0.8297, 0.1687, 0.5875], ["C", 0.1684, 0.6708, 0.5734], ["C", 0.3395, 0.0101, 0.5741], ["C", 0.1663, 0.1713, 0.5753], ["C", 0.3316, 0.5, 0.5739], ["C", 0.5008, 0.8326, 0.5717], ["C", 0.5026, 0.3373, 0.5732], ["C", 0.6661, 0.6668, 0.5724], ["C", 0.8376, 0.0034, 0.5745], ["C", 0.6661, 0.165, 0.5719], ["C", 0.8302, 0.4974, 0.5722], ["C", 0.0011, 0.8341, 0.5731], ["C", 0.996, 0.3371, 0.5739], ["Si", 0.1667, 0.6672, 0.5328], ["Si", 0.3347, 0.0028, 0.5331], ["Si", 0.1665, 0.1677, 0.5338], ["Si", 0.3326, 0.4994, 0.5331], ["Si", 0.5, 0.8331, 0.532], ["Si", 0.5002, 0.3337, 0.5329], ["Si", 0.6661, 0.6662, 0.5323], ["Si", 0.8348, 0.0011, 0.5333], ["Si", 0.6666, 0.1664, 0.5322], ["Si", 0.8326, 0.499, 0.5324], ["Si", 0.0002, 0.8338, 0.5328], ["Si", 0.9991, 0.3339, 0.5333], ["C", 0.1667, 0.5, 0.5195], ["C", 0.3333, 0.8333, 0.5195], ["C", 0.1667, 1.0, 0.5195], ["C", 0.3333, 0.3333, 0.5195], ["C", 0.5, 0.6667, 0.5195], ["C", 0.5, 0.1667, 0.5195], ["C", 0.6667, 0.5, 0.5195], ["C", 0.8333, 0.8333, 0.5195], ["C", 0.6667, 1.0, 0.5195], ["C", 0.8333, 0.3333, 0.5195], ["C", 0.0, 0.6667, 0.5195], ["C", 0.0, 0.1667, 0.5195], ["Si", 0.1667, 0.5, 0.4789], ["Si", 0.3333, 0.8333, 0.4789], ["Si", 0.1667, 1.0, 0.4789], ["Si", 0.3333, 0.3333, 0.4789], ["Si", 0.5, 0.6667, 0.4789], ["Si", 0.5, 0.1667, 0.4789], ["Si", 0.6667, 0.5, 0.4789], ["Si", 0.8333, 0.8333, 0.4789], ["Si", 0.6667, 1.0, 0.4789], ["Si", 0.8333, 0.3333, 0.4789], ["Si", 0.0, 0.6667, 0.4789], ["Si", 0.0, 0.1667, 0.4789], ["C", 0.1667, 0.6667, 0.4654], ["C", 0.3333, 0.0, 0.4654], ["C", 0.1667, 0.1667, 0.4654], ["C", 0.3333, 0.5, 0.4654], ["C", 0.5, 0.8333, 0.4654], ["C", 0.5, 0.3333, 0.4654], ["C", 0.6667, 0.6667, 0.4654], ["C", 0.8333, 0.0, 0.4654], ["C", 0.6667, 0.1667, 0.4654], ["C", 0.8333, 0.5, 0.4654], ["C", 0.0, 0.8333, 0.4654], ["C", 0.0, 0.3333, 0.4654], ["Si", 0.1667, 0.6667, 0.425], ["Si", 0.3333, 0.0, 0.425], ["Si", 0.1667, 0.1667, 0.425], ["Si", 0.3333, 0.5, 0.425], ["Si", 0.5, 0.8333, 0.425], ["Si", 0.5, 0.3333, 0.425], ["Si", 0.6667, 0.6667, 0.425], ["Si", 0.8333, 0.0, 0.425], ["Si", 0.6667, 0.1667, 0.425], ["Si", 0.8333, 0.5, 0.425], ["Si", 0.0, 0.8333, 0.425], ["Si", 0.0, 0.3333, 0.425], ["C", 1.0, 0.5, 0.4117], ["C", 0.1667, 0.8333, 0.4117], ["C", 0.0, 0.0, 0.4117], ["C", 0.1667, 0.3333, 0.4117], ["C", 0.3333, 0.6667, 0.4117], ["C", 0.3333, 0.1667, 0.4117], ["C", 0.5, 0.5, 0.4117], ["C", 0.6667, 0.8333, 0.4117], ["C", 0.5, 1.0, 0.4117], ["C", 0.6667, 0.3333, 0.4117], ["C", 0.8333, 0.6667, 0.4117], ["C", 0.8333, 0.1667, 0.4117], ["Si", 1.0, 0.5, 0.3711], ["Si", 0.1667, 0.8333, 0.3711], ["Si", 0.0, 0.0, 0.3711], ["Si", 0.1667, 0.3333, 0.3711], ["Si", 0.3333, 0.6667, 0.3711], ["Si", 0.3333, 0.1667, 0.3711], ["Si", 0.5, 0.5, 0.3711], ["Si", 0.6667, 0.8333, 0.3711], ["Si", 0.5, 1.0, 0.3711], ["Si", 0.6667, 0.3333, 0.3711], ["Si", 0.8333, 0.6667, 0.3711], ["Si", 0.8333, 0.1667, 0.3711], ["C", 0.1667, 0.6667, 0.3576], ["C", 0.3333, 0.0, 0.3576], ["C", 0.1667, 0.1667, 0.3576], ["C", 0.3333, 0.5, 0.3576], ["C", 0.5, 0.8333, 0.3576], ["C", 0.5, 0.3333, 0.3576], ["C", 0.6667, 0.6667, 0.3576], ["C", 0.8333, 0.0, 0.3576], ["C", 0.6667, 0.1667, 0.3576], ["C", 0.8333, 0.5, 0.3576], ["C", 0.0, 0.8333, 0.3576], ["C", 0.0, 0.3333, 0.3576], ["H", 0.1667, 0.6667, 0.3347], ["H", 0.3333, 0.0, 0.3347], ["H", 0.1667, 0.1667, 0.3347], ["H", 0.3333, 0.5, 0.3347], ["H", 0.5, 0.8333, 0.3347], ["H", 0.5, 0.3333, 0.3347], ["H", 0.6667, 0.6667, 0.3347], ["H", 0.8333, 0.0, 0.3347], ["H", 0.6667, 0.1667, 0.3347], ["H", 0.8333, 0.5, 0.3347], ["H", 0.0, 0.8333, 0.3347], ["H", 0.0, 0.3333, 0.3347], ["Si", 0.0039, 0.5018, 0.0005], ["Si", 0.1669, 0.8405, 0.9974], ["Si", 0.0022, 0.0014, 0.9988], ["Si", 0.1696, 0.3363, 0.0003], ["Si", 0.3394, 0.6745, 0.9991], ["Si", 0.3422, 0.1736, 0.9999], ["Si", 0.503, 0.5044, 0.0011], ["Si", 0.6661, 0.8346, 0.9997], ["Si", 0.5003, 0.9945, 0.9987], ["Si", 0.6703, 0.339, 0.9993], ["Si", 0.8368, 0.6673, 0.0], ["Si", 0.8354, 0.1692, 0.9998], ["C", 0.1693, 0.6731, 0.0117], ["C", 0.3353, 0.0021, 0.0122], ["C", 0.1702, 0.1686, 0.0126], ["C", 0.3345, 0.5037, 0.0132], ["C", 0.5028, 0.8345, 0.015], ["C", 0.5049, 0.3381, 0.0142], ["C", 0.6713, 0.6702, 0.0135], ["C", 0.8359, 0.0021, 0.0124], ["C", 0.6667, 0.1682, 0.0119], ["C", 0.8369, 0.5017, 0.0137], ["C", 0.0014, 0.8357, 0.013], ["C", 0.0024, 0.3347, 0.0143], ["Si", 0.1674, 0.6686, 0.0531], ["Si", 0.3335, 0.9998, 0.0531], ["Si", 0.1671, 0.1668, 0.0535], ["Si", 0.3334, 0.5009, 0.0537], ["Si", 0.5004, 0.8334, 0.0542], ["Si", 0.5009, 0.3339, 0.0541], ["Si", 0.6676, 0.6676, 0.0538], ["Si", 0.8337, 0.0002, 0.0534], ["Si", 0.6663, 0.1667, 0.0531], ["Si", 0.8337, 0.5001, 0.0539], ["Si", 0.0004, 0.8338, 0.0535], ["Si", 0.0002, 0.3334, 0.0541], ["C", 0.1667, 0.5, 0.0673], ["C", 0.3333, 0.8333, 0.0673], ["C", 0.1667, 1.0, 0.0673], ["C", 0.3333, 0.3333, 0.0673], ["C", 0.5, 0.6667, 0.0673], ["C", 0.5, 0.1667, 0.0673], ["C", 0.6667, 0.5, 0.0673], ["C", 0.8333, 0.8333, 0.0673], ["C", 0.6667, 1.0, 0.0673], ["C", 0.8333, 0.3333, 0.0673], ["C", 0.0, 0.6667, 0.0673], ["C", 0.0, 0.1667, 0.0673], ["Si", 0.1667, 0.5, 0.1078], ["Si", 0.3333, 0.8333, 0.1078], ["Si", 0.1667, 1.0, 0.1078], ["Si", 0.3333, 0.3333, 0.1078], ["Si", 0.5, 0.6667, 0.1078], ["Si", 0.5, 0.1667, 0.1078], ["Si", 0.6667, 0.5, 0.1078], ["Si", 0.8333, 0.8333, 0.1078], ["Si", 0.6667, 1.0, 0.1078], ["Si", 0.8333, 0.3333, 0.1078], ["Si", 0.0, 0.6667, 0.1078], ["Si", 0.0, 0.1667, 0.1078], ["C", 0.1667, 0.6667, 0.1213], ["C", 0.3333, 0.0, 0.1213], ["C", 0.1667, 0.1667, 0.1213], ["C", 0.3333, 0.5, 0.1213], ["C", 0.5, 0.8333, 0.1213], ["C", 0.5, 0.3333, 0.1213], ["C", 0.6667, 0.6667, 0.1213], ["C", 0.8333, 0.0, 0.1213], ["C", 0.6667, 0.1667, 0.1213], ["C", 0.8333, 0.5, 0.1213], ["C", 0.0, 0.8333, 0.1213], ["C", 0.0, 0.3333, 0.1213], ["Si", 0.1667, 0.6667, 0.1617], ["Si", 0.3333, 0.0, 0.1617], ["Si", 0.1667, 0.1667, 0.1617], ["Si", 0.3333, 0.5, 0.1617], ["Si", 0.5, 0.8333, 0.1617], ["Si", 0.5, 0.3333, 0.1617], ["Si", 0.6667, 0.6667, 0.1617], ["Si", 0.8333, 0.0, 0.1617], ["Si", 0.6667, 0.1667, 0.1617], ["Si", 0.8333, 0.5, 0.1617], ["Si", 0.0, 0.8333, 0.1617], ["Si", 0.0, 0.3333, 0.1617], ["C", 1.0, 0.5, 0.1751], ["C", 0.1667, 0.8333, 0.1751], ["C", 0.0, 0.0, 0.1751], ["C", 0.1667, 0.3333, 0.1751], ["C", 0.3333, 0.6667, 0.1751], ["C", 0.3333, 0.1667, 0.1751], ["C", 0.5, 0.5, 0.1751], ["C", 0.6667, 0.8333, 0.1751], ["C", 0.5, 1.0, 0.1751], ["C", 0.6667, 0.3333, 0.1751], ["C", 0.8333, 0.6667, 0.1751], ["C", 0.8333, 0.1667, 0.1751], ["Si", 1.0, 0.5, 0.2156], ["Si", 0.1667, 0.8333, 0.2156], ["Si", 0.0, 0.0, 0.2156], ["Si", 0.1667, 0.3333, 0.2156], ["Si", 0.3333, 0.6667, 0.2156], ["Si", 0.3333, 0.1667, 0.2156], ["Si", 0.5, 0.5, 0.2156], ["Si", 0.6667, 0.8333, 0.2156], ["Si", 0.5, 1.0, 0.2156], ["Si", 0.6667, 0.3333, 0.2156], ["Si", 0.8333, 0.6667, 0.2156], ["Si", 0.8333, 0.1667, 0.2156], ["C", 0.1667, 0.6667, 0.2291], ["C", 0.3333, 0.0, 0.2291], ["C", 0.1667, 0.1667, 0.2291], ["C", 0.3333, 0.5, 0.2291], ["C", 0.5, 0.8333, 0.2291], ["C", 0.5, 0.3333, 0.2291], ["C", 0.6667, 0.6667, 0.2291], ["C", 0.8333, 0.0, 0.2291], ["C", 0.6667, 0.1667, 0.2291], ["C", 0.8333, 0.5, 0.2291], ["C", 0.0, 0.8333, 0.2291], ["C", 0.0, 0.3333, 0.2291], ["H", 0.1667, 0.6667, 0.252], ["H", 0.3333, 0.0, 0.252], ["H", 0.1667, 0.1667, 0.252], ["H", 0.3333, 0.5, 0.252], ["H", 0.5, 0.8333, 0.252], ["H", 0.5, 0.3333, 0.252], ["H", 0.6667, 0.6667, 0.252], ["H", 0.8333, 0.0, 0.252], ["H", 0.6667, 0.1667, 0.252], ["H", 0.8333, 0.5, 0.252], ["H", 0.0, 0.8333, 0.252], ["H", 0.0, 0.3333, 0.252], ["Si", 0.4725, 0.6125, 0.7919], ["Si", 0.9017, 0.1952, 0.8121], ["Ge", 0.1533, 0.1764, 0.8413], ["O", 0.3626, 0.1903, 0.9656], ["O", 0.0081, 0.9953, 0.9635], ["Ge", 0.6905, 0.5094, 0.6838], ["O", 0.8139, 0.2759, 0.8215], ["O", 0.4953, 0.9637, 0.9648], ["Ge", 0.9187, 0.7368, 0.784], ["O", 0.1695, 0.8627, 0.8728], ["O", 0.4911, 0.1096, 0.66], ["O", 0.1458, 0.5236, 0.6691], ["O", 0.2686, 0.6327, 0.7229], ["O", 0.2142, 0.1439, 0.8081], ["O", 0.2882, 0.8262, 0.6801], ["O", 0.8471, 0.6617, 0.9649], ["O", 0.5268, 0.3741, 0.6703], ["O", 0.6597, 0.8219, 0.6197], ["O", 0.6504, 0.8317, 0.9651], ["O", 0.8083, 0.0314, 0.8262], ["O", 0.7106, 0.9186, 0.773], ["Si", 0.7774, 0.6487, 0.8424], ["O", 0.909, 0.389, 0.7369], ["O", 0.6087, 0.5584, 0.8508], ["O", 0.8091, 0.1693, 0.622], ["O", 0.4912, 0.1802, 0.9165], ["O", 0.3452, 0.2184, 0.6236], ["O", 0.6423, 0.7813, 0.7188], ["O", 0.8835, 0.7532, 0.8658], ["O", 0.0559, 0.0308, 0.8644], ["O", 0.5052, 0.2976, 0.8158], ["Ge", 0.662, 0.1697, 0.6432], ["Si", 0.9124, 0.6019, 0.6408], ["O", 0.538, 0.8022, 0.6714], ["O", 0.7355, 0.5003, 0.7193], ["O", 0.6774, 0.3564, 0.9642], ["Si", 0.8662, 0.1328, 0.6874], ["Si", 0.1493, 0.38, 0.6577], ["O", 0.0547, 0.2563, 0.8285], ["Ge", 0.0065, 0.335, 0.951], ["O", 0.3639, 0.6311, 0.7717], ["Si", 0.3187, 0.9107, 0.8555], ["O", 0.8133, 0.4807, 0.6639], ["O", 0.1387, 0.3584, 0.6226], ["Ge", 0.4586, 0.4071, 0.8359], ["O", 0.0648, 0.5295, 0.8109], ["Ge", 0.7131, 0.8728, 0.8088], ["O", 0.155, 0.8593, 0.9621], ["O", 0.7474, 0.1731, 0.6758], ["O", 0.8599, 0.479, 0.917], ["Ge", 0.7586, 0.5113, 0.9418], ["O", 0.3894, 0.0869, 0.7763], ["O", 0.3471, 0.6831, 0.6209], ["Ge", 0.3561, 0.0148, 0.6844], ["Ge", 0.1682, 0.716, 0.8066], ["Ge", 0.9168, 0.4506, 0.8342], ["O", 0.0042, 0.747, 0.6599], ["Ge", 0.5639, 0.0751, 0.904], ["O", 0.6027, 0.6243, 0.7708], ["Si", 0.8901, 0.5292, 0.7334], ["O", 0.4606, 0.9726, 0.8743], ["O", 0.3023, 0.3872, 0.6633], ["O", 0.0645, 0.8053, 0.8072], ["O", 0.6596, 0.5519, 0.9178], ["O", 0.3759, 0.3536, 0.9197], ["Ge", 0.7128, 0.7858, 0.7515], ["Si", 0.8359, 0.223, 0.7483], ["Si", 0.6832, 0.8074, 0.6852], ["O", 0.023, 0.2393, 0.6737], ["O", 0.8625, 0.1367, 0.7223], ["Si", 0.8778, 0.3626, 0.8984], ["O", 0.7069, 0.6768, 0.6746], ["O", 0.5279, 0.9835, 0.6204], ["O", 0.0201, 0.6407, 0.7123], ["O", 0.1601, 0.3367, 0.9648], ["O", 0.8007, 0.7584, 0.8127], ["Si", 0.089, 0.9389, 0.9417], ["O", 0.6667, 0.1738, 0.753], ["O", 0.386, 0.4639, 0.8085], ["O", 0.409, 0.0952, 0.718], ["O", 0.5389, 0.7418, 0.8164], ["O", 0.4985, 0.4962, 0.6217], ["O", 0.8216, 0.9656, 0.679], ["O", 0.8228, 0.6485, 0.6191], ["O", 0.3472, 0.0316, 0.8321], ["Si", 0.4177, 0.3638, 0.645], ["O", 0.2916, 0.7739, 0.8346], ["Si", 0.3247, 0.7277, 0.7517], ["O", 0.2099, 0.0364, 0.6721], ["Ge", 0.4959, 0.5344, 0.9306], ["O", 0.9124, 0.2066, 0.7773], ["O", 0.8899, 0.5816, 0.7664], ["Si", 0.3673, 0.2056, 0.9311], ["O", 0.2116, 0.0699, 0.9222], ["O", 0.8233, 0.5435, 0.8268], ["O", 0.9885, 0.8493, 0.9141], ["O", 0.1935, 0.8676, 0.6201], ["O", 0.8511, 0.1826, 0.9646], ["Ge", 0.1737, 0.6546, 0.695], ["Ge", 0.1038, 0.9207, 0.645], ["O", 0.2083, 0.7493, 0.77], ["Si", 0.5111, 0.8223, 0.9468], ["O", 0.9924, 0.5357, 0.6212], ["Ge", 0.4824, 0.0622, 0.7486], ["O", 0.0054, 0.4884, 0.9654], ["O", 0.0137, 0.9887, 0.6236], ["O", 0.3131, 0.3066, 0.8587], ["O", 0.5825, 0.9398, 0.9194], ["O", 0.3589, 0.6942, 0.9648], ["O", 0.9964, 0.3307, 0.9141], ["O", 0.7321, 0.2129, 0.8906], ["O", 0.9597, 0.4527, 0.8694], ["O", 0.5096, 0.5061, 0.967], ["Ge", 0.5089, 0.8157, 0.6358], ["O", 0.8951, 0.8297, 0.7553], ["Si", 0.3662, 0.1402, 0.8071], ["Si", 0.0321, 0.8829, 0.8805], ["O", 0.4567, 0.8882, 0.7443], ["O", 0.6538, 0.3037, 0.6207], ["O", 0.4815, 0.6827, 0.922]]}, "structure_after_r2scan": {"lattice_angstrom": [[9.228, 5.328, 0.0], [-9.228, 5.328, 0.0], [0.0, 0.0, 46.706]], "sites_fractional": [["Si", 0.9961, 0.5039, 0.5867], ["Si", 0.1703, 0.8379, 0.5859], ["Si", 0.0008, 0.9959, 0.5885], ["Si", 0.1577, 0.3348, 0.5884], ["Si", 0.3315, 0.6652, 0.5856], ["Si", 0.3353, 0.1762, 0.5886], ["Si", 0.4986, 0.4984, 0.587], ["Si", 0.6679, 0.8309, 0.5851], ["Si", 0.5014, 0.9959, 0.5848], ["Si", 0.6623, 0.3248, 0.5865], ["Si", 0.8286, 0.6607, 0.585], ["Si", 0.828, 0.1657, 0.5877], ["C", 0.1664, 0.668, 0.5735], ["C", 0.3371, 0.0064, 0.5743], ["C", 0.1642, 0.1678, 0.5754], ["C", 0.3297, 0.497, 0.5742], ["C", 0.499, 0.8299, 0.572], ["C", 0.5006, 0.3342, 0.5734], ["C", 0.6643, 0.664, 0.5728], ["C", 0.8358, 0.0006, 0.5747], ["C", 0.6642, 0.1623, 0.5721], ["C", 0.828, 0.4944, 0.5726], ["C", 0.9989, 0.8308, 0.5734], ["C", 0.9946, 0.3344, 0.5741], ["Si", 0.1664, 0.6666, 0.5328], ["Si", 0.3345, 0.0023, 0.5331], ["Si", 0.1661, 0.167, 0.5338], ["Si", 0.3323, 0.4989, 0.5332], ["Si", 0.4998, 0.8326, 0.5321], ["Si", 0.5001, 0.3333, 0.533], ["Si", 0.6659, 0.6656, 0.5325], ["Si", 0.8345, 0.0006, 0.5334], ["Si", 0.6664, 0.1661, 0.5323], ["Si", 0.832, 0.4982, 0.5325], ["Si", 0.9998, 0.8331, 0.5329], ["Si", 0.9987, 0.3334, 0.5333], ["C", 0.1667, 0.5, 0.5195], ["C", 0.3333, 0.8333, 0.5195], ["C", 0.1667, 1.0, 0.5195], ["C", 0.3333, 0.3333, 0.5195], ["C", 0.5, 0.6667, 0.5195], ["C", 0.5, 0.1667, 0.5195], ["C", 0.6667, 0.5, 0.5195], ["C", 0.8333, 0.8333, 0.5195], ["C", 0.6667, 1.0, 0.5195], ["C", 0.8333, 0.3333, 0.5195], ["C", 0.0, 0.6667, 0.5195], ["C", 0.0, 0.1667, 0.5195], ["Si", 0.1667, 0.5, 0.4789], ["Si", 0.3333, 0.8333, 0.4789], ["Si", 0.1667, 1.0, 0.4789], ["Si", 0.3333, 0.3333, 0.4789], ["Si", 0.5, 0.6667, 0.4789], ["Si", 0.5, 0.1667, 0.4789], ["Si", 0.6667, 0.5, 0.4789], ["Si", 0.8333, 0.8333, 0.4789], ["Si", 0.6667, 1.0, 0.4789], ["Si", 0.8333, 0.3333, 0.4789], ["Si", 0.0, 0.6667, 0.4789], ["Si", 0.0, 0.1667, 0.4789], ["C", 0.1667, 0.6667, 0.4654], ["C", 0.3333, 0.0, 0.4654], ["C", 0.1667, 0.1667, 0.4654], ["C", 0.3333, 0.5, 0.4654], ["C", 0.5, 0.8333, 0.4654], ["C", 0.5, 0.3333, 0.4654], ["C", 0.6667, 0.6667, 0.4654], ["C", 0.8333, 0.0, 0.4654], ["C", 0.6667, 0.1667, 0.4654], ["C", 0.8333, 0.5, 0.4654], ["C", 0.0, 0.8333, 0.4654], ["C", 0.0, 0.3333, 0.4654], ["Si", 0.1667, 0.6667, 0.425], ["Si", 0.3333, 0.0, 0.425], ["Si", 0.1667, 0.1667, 0.425], ["Si", 0.3333, 0.5, 0.425], ["Si", 0.5, 0.8333, 0.425], ["Si", 0.5, 0.3333, 0.425], ["Si", 0.6667, 0.6667, 0.425], ["Si", 0.8333, 0.0, 0.425], ["Si", 0.6667, 0.1667, 0.425], ["Si", 0.8333, 0.5, 0.425], ["Si", 0.0, 0.8333, 0.425], ["Si", 0.0, 0.3333, 0.425], ["C", 1.0, 0.5, 0.4117], ["C", 0.1667, 0.8333, 0.4117], ["C", 0.0, 0.0, 0.4117], ["C", 0.1667, 0.3333, 0.4117], ["C", 0.3333, 0.6667, 0.4117], ["C", 0.3333, 0.1667, 0.4117], ["C", 0.5, 0.5, 0.4117], ["C", 0.6667, 0.8333, 0.4117], ["C", 0.5, 1.0, 0.4117], ["C", 0.6667, 0.3333, 0.4117], ["C", 0.8333, 0.6667, 0.4117], ["C", 0.8333, 0.1667, 0.4117], ["Si", 1.0, 0.5, 0.3711], ["Si", 0.1667, 0.8333, 0.3711], ["Si", 0.0, 0.0, 0.3711], ["Si", 0.1667, 0.3333, 0.3711], ["Si", 0.3333, 0.6667, 0.3711], ["Si", 0.3333, 0.1667, 0.3711], ["Si", 0.5, 0.5, 0.3711], ["Si", 0.6667, 0.8333, 0.3711], ["Si", 0.5, 1.0, 0.3711], ["Si", 0.6667, 0.3333, 0.3711], ["Si", 0.8333, 0.6667, 0.3711], ["Si", 0.8333, 0.1667, 0.3711], ["C", 0.1667, 0.6667, 0.3576], ["C", 0.3333, 0.0, 0.3576], ["C", 0.1667, 0.1667, 0.3576], ["C", 0.3333, 0.5, 0.3576], ["C", 0.5, 0.8333, 0.3576], ["C", 0.5, 0.3333, 0.3576], ["C", 0.6667, 0.6667, 0.3576], ["C", 0.8333, 0.0, 0.3576], ["C", 0.6667, 0.1667, 0.3576], ["C", 0.8333, 0.5, 0.3576], ["C", 0.0, 0.8333, 0.3576], ["C", 0.0, 0.3333, 0.3576], ["H", 0.1667, 0.6667, 0.3347], ["H", 0.3333, 0.0, 0.3347], ["H", 0.1667, 0.1667, 0.3347], ["H", 0.3333, 0.5, 0.3347], ["H", 0.5, 0.8333, 0.3347], ["H", 0.5, 0.3333, 0.3347], ["H", 0.6667, 0.6667, 0.3347], ["H", 0.8333, 0.0, 0.3347], ["H", 0.6667, 0.1667, 0.3347], ["H", 0.8333, 0.5, 0.3347], ["H", 0.0, 0.8333, 0.3347], ["H", 0.0, 0.3333, 0.3347], ["Si", 0.0018, 0.4995, 0.0008], ["Si", 0.1651, 0.8375, 0.9979], ["Si", 0.0001, 0.9984, 0.9992], ["Si", 0.168, 0.3341, 0.0006], ["Si", 0.3372, 0.6718, 0.9997], ["Si", 0.3397, 0.1707, 0.0002], ["Si", 0.5009, 0.5016, 0.0014], ["Si", 0.6644, 0.832, 0.0002], ["Si", 0.4988, 0.9927, 0.999], ["Si", 0.6682, 0.3361, 0.9998], ["Si", 0.8347, 0.6646, 0.0003], ["Si", 0.8333, 0.1665, 0.0003], ["C", 0.1675, 0.6705, 0.0119], ["C", 0.334, 0.0001, 0.0122], ["C", 0.1684, 0.1663, 0.0125], ["C", 0.3331, 0.5016, 0.0133], ["C", 0.5012, 0.8326, 0.0151], ["C", 0.5026, 0.3355, 0.0142], ["C", 0.6695, 0.6678, 0.0135], ["C", 0.8343, 0.9996, 0.0125], ["C", 0.665, 0.1658, 0.0121], ["C", 0.8353, 0.4995, 0.0138], ["C", 0.9996, 0.8332, 0.0131], ["C", 0.0009, 0.3328, 0.0143], ["Si", 0.167, 0.6681, 0.0532], ["Si", 0.3333, 0.9995, 0.0532], ["Si", 0.1668, 0.1664, 0.0534], ["Si", 0.3331, 0.5005, 0.0538], ["Si", 0.5001, 0.8331, 0.0543], ["Si", 0.5006, 0.3335, 0.0541], ["Si", 0.6674, 0.6671, 0.0538], ["Si", 0.8335, 0.9997, 0.0534], ["Si", 0.6659, 0.1663, 0.0532], ["Si", 0.8335, 0.4997, 0.054], ["Si", 0.9999, 0.8332, 0.0536], ["Si", 0.0, 0.3332, 0.0542], ["C", 0.1667, 0.5, 0.0673], ["C", 0.3333, 0.8333, 0.0673], ["C", 0.1667, 1.0, 0.0673], ["C", 0.3333, 0.3333, 0.0673], ["C", 0.5, 0.6667, 0.0673], ["C", 0.5, 0.1667, 0.0673], ["C", 0.6667, 0.5, 0.0673], ["C", 0.8333, 0.8333, 0.0673], ["C", 0.6667, 1.0, 0.0673], ["C", 0.8333, 0.3333, 0.0673], ["C", 0.0, 0.6667, 0.0673], ["C", 0.0, 0.1667, 0.0673], ["Si", 0.1667, 0.5, 0.1078], ["Si", 0.3333, 0.8333, 0.1078], ["Si", 0.1667, 1.0, 0.1078], ["Si", 0.3333, 0.3333, 0.1078], ["Si", 0.5, 0.6667, 0.1078], ["Si", 0.5, 0.1667, 0.1078], ["Si", 0.6667, 0.5, 0.1078], ["Si", 0.8333, 0.8333, 0.1078], ["Si", 0.6667, 1.0, 0.1078], ["Si", 0.8333, 0.3333, 0.1078], ["Si", 0.0, 0.6667, 0.1078], ["Si", 0.0, 0.1667, 0.1078], ["C", 0.1667, 0.6667, 0.1213], ["C", 0.3333, 0.0, 0.1213], ["C", 0.1667, 0.1667, 0.1213], ["C", 0.3333, 0.5, 0.1213], ["C", 0.5, 0.8333, 0.1213], ["C", 0.5, 0.3333, 0.1213], ["C", 0.6667, 0.6667, 0.1213], ["C", 0.8333, 0.0, 0.1213], ["C", 0.6667, 0.1667, 0.1213], ["C", 0.8333, 0.5, 0.1213], ["C", 0.0, 0.8333, 0.1213], ["C", 0.0, 0.3333, 0.1213], ["Si", 0.1667, 0.6667, 0.1617], ["Si", 0.3333, 0.0, 0.1617], ["Si", 0.1667, 0.1667, 0.1617], ["Si", 0.3333, 0.5, 0.1617], ["Si", 0.5, 0.8333, 0.1617], ["Si", 0.5, 0.3333, 0.1617], ["Si", 0.6667, 0.6667, 0.1617], ["Si", 0.8333, 0.0, 0.1617], ["Si", 0.6667, 0.1667, 0.1617], ["Si", 0.8333, 0.5, 0.1617], ["Si", 0.0, 0.8333, 0.1617], ["Si", 0.0, 0.3333, 0.1617], ["C", 1.0, 0.5, 0.1751], ["C", 0.1667, 0.8333, 0.1751], ["C", 0.0, 0.0, 0.1751], ["C", 0.1667, 0.3333, 0.1751], ["C", 0.3333, 0.6667, 0.1751], ["C", 0.3333, 0.1667, 0.1751], ["C", 0.5, 0.5, 0.1751], ["C", 0.6667, 0.8333, 0.1751], ["C", 0.5, 1.0, 0.1751], ["C", 0.6667, 0.3333, 0.1751], ["C", 0.8333, 0.6667, 0.1751], ["C", 0.8333, 0.1667, 0.1751], ["Si", 1.0, 0.5, 0.2156], ["Si", 0.1667, 0.8333, 0.2156], ["Si", 0.0, 0.0, 0.2156], ["Si", 0.1667, 0.3333, 0.2156], ["Si", 0.3333, 0.6667, 0.2156], ["Si", 0.3333, 0.1667, 0.2156], ["Si", 0.5, 0.5, 0.2156], ["Si", 0.6667, 0.8333, 0.2156], ["Si", 0.5, 1.0, 0.2156], ["Si", 0.6667, 0.3333, 0.2156], ["Si", 0.8333, 0.6667, 0.2156], ["Si", 0.8333, 0.1667, 0.2156], ["C", 0.1667, 0.6667, 0.2291], ["C", 0.3333, 0.0, 0.2291], ["C", 0.1667, 0.1667, 0.2291], ["C", 0.3333, 0.5, 0.2291], ["C", 0.5, 0.8333, 0.2291], ["C", 0.5, 0.3333, 0.2291], ["C", 0.6667, 0.6667, 0.2291], ["C", 0.8333, 0.0, 0.2291], ["C", 0.6667, 0.1667, 0.2291], ["C", 0.8333, 0.5, 0.2291], ["C", 0.0, 0.8333, 0.2291], ["C", 0.0, 0.3333, 0.2291], ["H", 0.1667, 0.6667, 0.252], ["H", 0.3333, 0.0, 0.252], ["H", 0.1667, 0.1667, 0.252], ["H", 0.3333, 0.5, 0.252], ["H", 0.5, 0.8333, 0.252], ["H", 0.5, 0.3333, 0.252], ["H", 0.6667, 0.6667, 0.252], ["H", 0.8333, 0.0, 0.252], ["H", 0.6667, 0.1667, 0.252], ["H", 0.8333, 0.5, 0.252], ["H", 0.0, 0.8333, 0.252], ["H", 0.0, 0.3333, 0.252], ["Si", 0.4502, 0.5943, 0.7927], ["Si", 0.8896, 0.1758, 0.8117], ["Ge", 0.1409, 0.1543, 0.8406], ["O", 0.3579, 0.1841, 0.9656], ["O", 0.0039, 0.9885, 0.9637], ["Ge", 0.6829, 0.4952, 0.6834], ["O", 0.8074, 0.2618, 0.8211], ["O", 0.4935, 0.9602, 0.9651], ["Ge", 0.898, 0.7103, 0.7839], ["O", 0.1515, 0.8375, 0.8716], ["O", 0.4891, 0.0978, 0.6626], ["O", 0.1355, 0.5065, 0.6696], ["O", 0.2529, 0.6106, 0.7234], ["O", 0.2003, 0.1242, 0.8069], ["O", 0.2793, 0.8105, 0.6818], ["O", 0.8446, 0.6569, 0.965], ["O", 0.5186, 0.3609, 0.6704], ["O", 0.6568, 0.8185, 0.6201], ["O", 0.6469, 0.8267, 0.9656], ["O", 0.7931, 0.0122, 0.8257], ["O", 0.6984, 0.8977, 0.7727], ["Si", 0.7624, 0.6281, 0.8431], ["O", 0.8946, 0.3679, 0.737], ["O", 0.5941, 0.5363, 0.8517], ["O", 0.8057, 0.1643, 0.6223], ["O", 0.4832, 0.1704, 0.9164], ["O", 0.3408, 0.2088, 0.6238], ["O", 0.6271, 0.7648, 0.7183], ["O", 0.8669, 0.7373, 0.866], ["O", 0.0438, 0.0118, 0.8642], ["O", 0.492, 0.2871, 0.8139], ["Ge", 0.6562, 0.1601, 0.6431], ["Si", 0.9084, 0.5948, 0.6408], ["O", 0.53, 0.7913, 0.6711], ["O", 0.7229, 0.4811, 0.7192], ["O", 0.6743, 0.3512, 0.9645], ["Si", 0.8595, 0.1174, 0.6869], ["Si", 0.1422, 0.3654, 0.6576], ["O", 0.0415, 0.2343, 0.8283], ["Ge", 0.0027, 0.331, 0.9515], ["O", 0.3355, 0.6126, 0.7745], ["Si", 0.3072, 0.9019, 0.8556], ["O", 0.8099, 0.4727, 0.6639], ["O", 0.1337, 0.3471, 0.6228], ["Ge", 0.4438, 0.3892, 0.8361], ["O", 0.0607, 0.5222, 0.8125], ["Ge", 0.6986, 0.8528, 0.8085], ["O", 0.1517, 0.8537, 0.9624], ["O", 0.7433, 0.1616, 0.6756], ["O", 0.8511, 0.4688, 0.9168], ["Ge", 0.7549, 0.5055, 0.9423], ["O", 0.3825, 0.0559, 0.7792], ["O", 0.3425, 0.6778, 0.6212], ["Ge", 0.3461, 0.9993, 0.6849], ["Ge", 0.1566, 0.7068, 0.8056], ["Ge", 0.9086, 0.4353, 0.8345], ["O", 0.9994, 0.7388, 0.6604], ["Ge", 0.5545, 0.0641, 0.9043], ["O", 0.5737, 0.602, 0.7703], ["Si", 0.8761, 0.508, 0.7335], ["O", 0.4434, 0.9535, 0.8757], ["O", 0.2959, 0.3749, 0.6638], ["O", 0.0461, 0.7886, 0.8065], ["O", 0.6546, 0.5448, 0.9183], ["O", 0.3704, 0.3461, 0.9199], ["Ge", 0.6916, 0.7608, 0.7511], ["Si", 0.8233, 0.2013, 0.7478], ["Si", 0.6729, 0.7928, 0.6849], ["O", 0.0179, 0.2238, 0.6739], ["O", 0.8538, 0.1186, 0.7219], ["Si", 0.8684, 0.3504, 0.8989], ["O", 0.6974, 0.6621, 0.675], ["O", 0.5236, 0.9796, 0.621], ["O", 0.0082, 0.6218, 0.713], ["O", 0.1573, 0.3346, 0.965], ["O", 0.781, 0.733, 0.8125], ["Si", 0.0832, 0.9301, 0.9421], ["O", 0.6536, 0.1497, 0.7529], ["O", 0.3668, 0.4485, 0.8102], ["O", 0.3876, 0.0687, 0.7198], ["O", 0.5245, 0.7252, 0.8168], ["O", 0.4934, 0.489, 0.6222], ["O", 0.8134, 0.9497, 0.6791], ["O", 0.8192, 0.6432, 0.6196], ["O", 0.3371, 0.039, 0.8365], ["Si", 0.4118, 0.354, 0.6448], ["O", 0.2918, 0.7825, 0.8311], ["Si", 0.305, 0.7066, 0.752], ["O", 0.2023, 0.0236, 0.6725], ["Ge", 0.4905, 0.5269, 0.931], ["O", 0.8985, 0.1851, 0.7769], ["O", 0.8709, 0.5541, 0.767], ["Si", 0.3602, 0.1973, 0.9313], ["O", 0.2046, 0.0612, 0.9223], ["O", 0.8111, 0.5249, 0.8276], ["O", 0.9832, 0.8371, 0.9144], ["O", 0.1899, 0.8612, 0.6205], ["O", 0.8485, 0.179, 0.9651], ["Ge", 0.1616, 0.6369, 0.6952], ["Ge", 0.0971, 0.9117, 0.6448], ["O", 0.1868, 0.7329, 0.7686], ["Si", 0.5075, 0.8168, 0.9475], ["O", 0.9898, 0.53, 0.6214], ["Ge", 0.469, 0.0384, 0.7493], ["O", 0.0016, 0.4844, 0.9655], ["O", 0.0094, 0.9831, 0.6239], ["O", 0.2987, 0.2844, 0.8586], ["O", 0.578, 0.9323, 0.9197], ["O", 0.3554, 0.6911, 0.9652], ["O", 0.9866, 0.3196, 0.9146], ["O", 0.7215, 0.2023, 0.8903], ["O", 0.9516, 0.4374, 0.8695], ["O", 0.5064, 0.4999, 0.9672], ["Ge", 0.5044, 0.8103, 0.6355], ["O", 0.8709, 0.7971, 0.7547], ["Si", 0.3548, 0.1253, 0.8075], ["Si", 0.0188, 0.8638, 0.8805], ["O", 0.4434, 0.8644, 0.7457], ["O", 0.6466, 0.2951, 0.6214], ["O", 0.4762, 0.6751, 0.9226]]}, "definitions": "The barrier for holes is the channel's valence edge less the insulator's, and that for electrons is the insulator's conduction edge less the channel's. By our own rule, the glass's valence edge passes over one filled level for every 20 anions, which in oxides usually puts it 0.2 to 0.7 eV under the highest, and with nitrogen can put it further. Its conduction edge passes over up to as many empty levels that are spread over fewer than ten atoms.", "run_times": ["r²SCAN and HSE06 on the channel's crystal (8 atoms): 8 s on 16 vCPUs (Intel Xeon).", "melt, quench and vibrations of the glass with PET-MAD, 6 runs (114 atoms): 1,034 to 2,218 s each on 4 vCPUs (AMD EPYC, Intel Xeon).", "r²SCAN relaxation of the glass in the DFT code, 6 runs (114 atoms): 96 to 491 s each on 16 vCPUs (AMD EPYC).", "levels of the glass in the DFT code, once with HSE06 and twice with dielectric-dependent PBE0, 6 runs (114 atoms): 272 to 315 s each on 16 vCPUs (AMD EPYC).", "melt and quench of the insulator on the channel with PET-MAD, 10 runs (288 atoms): 1,221 to 1,894 s each on 16 vCPUs (AMD EPYC, Intel Xeon).", "r²SCAN relaxation of the stack in the DFT code, 10 runs (384 atoms): 221 to 1,138 s each on 16 vCPUs (AMD EPYC, Intel Xeon)."]}